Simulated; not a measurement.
{"formula": "Pt3Ge2Si2", "space_group": "C2/m", "property": "Bader charges", "method": {"name": "r²SCAN, with Bader's analysis of the density", "program": "our DFT code", "known_error": "In our tests on over 100 crystals, our DFT code's and VASP's mean charges of an element differed by 0.01 e in the median, and by about 0.3 e at most, in perchlorates, where our DFT code's match a calculation with all the electrons."}, "notes": ["Sites are numbered by element in the order of the structure's list, and are given only where an element's atoms differ by 0.05 e or more.", "A Bader charge is not an oxidation state: in a salt it's usually smaller, and in an alloy it also counts how the atoms share the space.", "Our own script averages the atoms' charges, and gives any maximum of the density on a bond between two like atoms of a non-metal or metalloid to those atoms.", "Electrons between the atoms, as in an electride, count as an atom's unless the density has a maximum there.", "The values leave out spin–orbit coupling."], "values": {"mean_charges_e": {"Pt": -1.13, "Ge": 0.5, "Si": 1.18}, "charges_of_unlike_sites_e": {"Pt1": -0.94, "Pt2": -1.22}, "mean_basin_volumes_Å3": {"Pt": 21.0, "Ge": 15.2, "Si": 11.5}}, "structure": {"cell": {"a": 12.292, "b": 3.781, "c": 5.123, "beta": 102.46}, "sites": [["Pt", "2a", 0, 0, 0], ["Pt", "4i", 0.1975, 0, 0.7856], ["Ge", "4i", 0.4483, 0, 0.2722], ["Si", "4i", 0.1877, 0, 0.3088]], "relaxed_in": "r²SCAN", "starting_structure": "a calculated one from the Alexandria database"}, "ground_state": {"method": "r²SCAN", "program": "our DFT code", "energy_above_hull_meV_per_atom": 67, "magnetic_order": "none"}, "run_times": {"this_property": ["Our DFT code, r²SCAN single point with Bader charges (7 atoms, 800 k-points): 11 s on 16 vCPUs (AMD EPYC)."]}}